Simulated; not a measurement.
{"material": "amorphous As₃₂Ge₁₈Se₃₁S₁₉", "nominal_atomic_percent": {"As": 32.0, "Ge": 18.0, "S": 19.0, "Se": 31.0}, "how_its_cells_were_made": "A learned potential (a NEP) cooled 6 melts of about 100 atoms (starting temperature 1200 K) at 0.7 K/ps, under 0.3 GPa, and another, PET-MAD, annealed them. VASP, in r²SCAN+rVV10 without spin, then relaxed each glass's atoms and volume at 0 K. The melts were cooled under a load, which was chosen to bring six trial glasses near their measured densities. So fast a quench leaves more disorder than a real glass has, and the composition may really crystallise or unmix.", "cells": 6, "density": {"method": "The volume that VASP's r²SCAN+rVV10 gave after the learned potential's quench.", "known_error": "It was about 4% under the measured density in 32 chalcogenide glasses and films.", "g_per_cm3": 4.04}, "thermal_conductivity": {"method": "Calculated by the harmonic theory of Allen and Feldman, in r²SCAN+rVV10 without spin, by our plane-wave PAW DFT code. That relaxed each cell's atoms again at its volume, to 0.003 eV/Å, and found its force constants by perturbation theory, at 300 eV and Γ. They were interpolated to 4×4×4 wavevectors, with the long-ranged forces of the Born charges. A mode's diffusivity sums its couplings to the others by the heat flux, and we gave that sum's delta function a Gaussian's standard deviation of 0.48 to 0.5 meV, which is four spacings of the lower half of the modes. The modes have Bose–Einstein statistics, and the structure is frozen at every temperature. Anharmonicity, the long free paths of sound waves, any electrons' heat and a film's interfaces are left out.", "known_error": "It usually reads low, and it failed its check on changes. For about 35 chalcogenide glasses and films at room temperature, it gave a median of about 0.75 of the measured value, and 0.6 to 1.15 for eight in ten. Most bulk selenides read about 0.7, as did Ge₂Sb₂Te₅, the best-measured film, while one laboratory's films and two Te-rich glasses mostly read high. It followed the changes among bulk Ge–Ga–Se glasses, but among like tellurides it did worse than assuming none. Other temperatures are unchecked, and many such glasses soften or crystallise below 600 K.", "numerical_tests": "In tests on about ten chalcogenide cells, another k-point moved the value at 300 K by up to 4%, and the recommended 500 eV by about 1% at most. Leaving out the Born charges' forces lowered it by 2 to 6%. VASP's force constants, with our own sum, gave 7% more in one cell. Twice the atoms moved GeSe₂'s by −1 ± 3%.", "at_300_k_w_per_m_k": 0.159, "its_standard_error_over_the_cells": 0.007, "by_cell_at_300_k_w_per_m_k": {"1": 0.142, "2": 0.173, "3": 0.144, "4": 0.188, "5": 0.153, "6": 0.157}, "thermal_diffusivity_at_300_k_mm2_per_s": 0.115, "by_temperature_w_per_m_k": {"100 K": 0.142, "150 K": 0.152, "200 K": 0.156, "250 K": 0.158, "300 K": 0.159, "400 K": 0.161, "500 K": 0.161, "600 K": 0.162}}, "minimum_thermal_conductivity": {"method": "Cahill and Pohl's formula, for comparison, with the speeds of sound from Voigt's averages of VASP's r²SCAN+rVV10 elastic constants. For those a learned potential proposed how the ions follow a strain.", "known_error": "It reads high. For about 35 chalcogenides, the value at 300 K was a median 1.3 times the measured one, and 1.1 to 2.1 for eight in ten. Such cells' Young's moduli average about 14% under the measured ones, so the speeds are probably a little low.", "longitudinal_and_transverse_speeds_km_per_s": [2.56, 1.39], "at_300_k_w_per_m_k": 0.32, "at_high_temperature_w_per_m_k": 0.32}, "thermodynamics": {"method": "Our harmonic sums over the same r²SCAN+rVV10 modes of our DFT code, at constant volume.", "known_error": "They weren't checked against measurements. They leave out anharmonicity, expansion, the glass transition and the configurational entropy.", "heat_capacity_j_per_g_k": {"100 K": 0.231, "150 K": 0.286, "200 K": 0.316, "250 K": 0.333, "300 K": 0.343, "400 K": 0.354, "500 K": 0.359, "600 K": 0.362}, "vibrational_entropy_at_300_k_j_per_k_and_mole_of_atoms": 37.1, "zero_point_energy_mev_per_atom": 31.8}, "vibrations": {"method": "Our sums over the same harmonic r²SCAN+rVV10 modes and Allen–Feldman diffusivities of our DFT code, with the cells pooled. A participation ratio is 1 where all atoms share a mode's energy equally.", "known_error": "They weren't checked against measurements. In four cells of various glasses, VASP's wavenumbers agreed within about 5 cm⁻¹ (root mean square). So small a cell describes the lowest band poorly, and overstates a localised mode's participation ratio.", "columns": ["per cent of the modes", "their mean diffusivity in mm²/s", "per cent of the conductivity at 300 K", "their mean participation ratio at Γ", "per cent of the infrared intensity at Γ, by the Born charges of every cell"], "by_wavenumber_per_cm": {"0 to 50": [12.5, 0.342, 40.0, 0.43, 1.2], "50 to 100": [21.4, 0.187, 37.2, 0.43, 4.3], "100 to 150": [16.7, 0.093, 14.2, 0.36, 5.3], "150 to 200": [7.9, 0.024, 1.7, 0.12, 6.5], "200 to 250": [16.2, 0.022, 3.0, 0.13, 20.9], "250 to 300": [12.1, 0.026, 2.6, 0.12, 19.3], "300 to 350": [5.5, 0.018, 0.8, 0.05, 20.9], "350 to 400": [6.4, 0.012, 0.6, 0.04, 19.0], "400 to 450": [1.2, 0.004, 0.0, 0.03, 2.5]}}, "dielectric_response": {"method": "Perturbation theory in r²SCAN+rVV10 by our DFT code, on one shifted k-point, with the ions' part from the harmonic modes at Γ. One soft mode can dominate that part in a cell, so these are medians over every cell.", "known_error": "These weren't checked against measurements, and defect levels in a quenched cell's gap can inflate them. In 99 chalcogenide cells the electronic constant was a median 6% above that of a method in VASP, and the static one 9%. In cell 4, the program warned that the k-points may be too few for this response.", "electronic_dielectric_constant": 7.59, "static_dielectric_constant": 10.4, "mean_born_charges_e": {"As": 0.7, "Ge": 2.44, "S": -1.5, "Se": -1.24}}, "run_times": ["r²SCAN+rVV10 relaxation, perturbation theory with a field and Allen–Feldman sums in our DFT code, 6 runs (100 atoms): 797 to 898 s each on 16 vCPUs (AMD EPYC)."]}